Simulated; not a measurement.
{"material": "amorphous Zr₁O₁.₇₁N₀.₁₉ on 4H-SiC", "family": "amorphous insulators on GaN and silicon carbide", "design": {"channel": "4H-SiC", "host": "Zr", "guest": null, "share": 0.4, "nitrogen": 0.1}, "what": "one periodic stack of amorphous Zr₁O₁.₇₁N₀.₁₉ and 4H-SiC(0001), with two interfaces", "formula": "Zr33C120H24N8O66Si120", "method": "Quenched from the melt with the learned potential PET-MAD, and partly relaxed in r²SCAN with the channel's inner planes held. The barriers use this stack's line-up, HSE06 edges for the channel, and dielectric-dependent PBE0 edges for the vibrating glass. The channel is two mirrored halves, whose backs are capped with hydrogen and face each other across a gap.", "check_against_measurements": {"summary": "Barriers for holes were compared with 18 photoemission values from three groups, mostly of simple oxides on GaN. A change of insulator within one group's values was 0.63 eV off, against 1.03 eV for predicting no change, but among the metal oxides alone it was hardly better than predicting no change. Barriers for electrons failed the same check (1.6 eV off, no better than no change), and oxynitrides, the interface's own dipole and the other properties are unchecked.", "properties": {"barrier for holes": {"bar": "missed, with an error in a change of 0.63 eV, where 0.5 was allowed and predicting no change gives 1.03", "least_change_taken_as_resolved": "0.65 eV"}}, "failed": {"barrier for electrons": "an error in a change of 1.63 eV, against a bar of 0.50 and 1.60 for predicting no change"}}, "caveats": ["The hybrid's gaps of these glasses can miss those of real films by about 2 eV either way. Silica's is 9.9 eV against a measured 8.9 (Afanas'ev and Stesmans, 2000), and MgO's barriers on GaN are 2.3 eV for holes and 0.1 for electrons, against a measured 1.2 and 2.8 (Supardan and colleagues, 2019)."], "caution": "Some of these results are doubtful; see the notes after them.", "quench_ps": 13.8, "barriers_ev": {"electrons": 0.313, "holes": 1.285}, "r2scan_gap_at_one_k_point_ev": 2.255, "largest_force_left_ev_angstrom": 0.055, "structure_from_learned_potential": {"lattice_angstrom": [[9.228, 5.328, 0.0], [-9.228, 5.328, 0.0], [0.0, 0.0, 43.935]], "sites_fractional": [["Si", 0.998, 0.4996, 0.6248], ["Si", 0.1647, 0.8341, 0.6235], ["Si", 1.0, 0.0009, 0.6232], ["Si", 0.1651, 0.3352, 0.6253], ["Si", 0.3323, 0.6681, 0.6263], ["Si", 0.3309, 0.1686, 0.6214], ["Si", 0.4976, 0.4976, 0.6244], ["Si", 0.6666, 0.8333, 0.622], ["Si", 0.501, 0.0008, 0.6234], ["Si", 0.67, 0.3364, 0.6251], ["Si", 0.8316, 0.6674, 0.6229], ["Si", 0.8354, 0.168, 0.6231], ["C", 0.1658, 0.6661, 0.6107], ["C", 0.3331, 0.0006, 0.6094], ["C", 0.1642, 0.1694, 0.609], ["C", 0.3323, 0.5014, 0.611], ["C", 0.4979, 0.8323, 0.6096], ["C", 0.5019, 0.3344, 0.6095], ["C", 0.664, 0.6647, 0.6093], ["C", 0.8336, 0.0009, 0.6089], ["C", 0.6679, 0.1685, 0.61], ["C", 0.8344, 0.5018, 0.6096], ["C", 0.9987, 0.8337, 0.6093], ["C", 0.0005, 0.3354, 0.6099], ["Si", 0.1665, 0.6662, 0.5671], ["Si", 0.3334, 0.9999, 0.5664], ["Si", 0.166, 0.1676, 0.5663], ["Si", 0.3329, 0.5004, 0.5672], ["Si", 0.499, 0.8326, 0.5666], ["Si", 0.5008, 0.3339, 0.5665], ["Si", 0.6658, 0.6658, 0.5663], ["Si", 0.8335, 0.0004, 0.5661], ["Si", 0.6668, 0.1672, 0.5667], ["Si", 0.8336, 0.5001, 0.5666], ["Si", 0.9998, 0.8333, 0.5663], ["Si", 0.0003, 0.3339, 0.5667], ["C", 0.1667, 0.5, 0.5522], ["C", 0.3333, 0.8333, 0.5522], ["C", 0.1667, 1.0, 0.5522], ["C", 0.3333, 0.3333, 0.5522], ["C", 0.5, 0.6667, 0.5522], ["C", 0.5, 0.1667, 0.5522], ["C", 0.6667, 0.5, 0.5522], ["C", 0.8333, 0.8333, 0.5522], ["C", 0.6667, 1.0, 0.5522], ["C", 0.8333, 0.3333, 0.5522], ["C", 0.0, 0.6667, 0.5522], ["C", 0.0, 0.1667, 0.5522], ["Si", 0.1667, 0.5, 0.5091], ["Si", 0.3333, 0.8333, 0.5091], ["Si", 0.1667, 1.0, 0.5091], ["Si", 0.3333, 0.3333, 0.5091], ["Si", 0.5, 0.6667, 0.5091], ["Si", 0.5, 0.1667, 0.5091], ["Si", 0.6667, 0.5, 0.5091], ["Si", 0.8333, 0.8333, 0.5091], ["Si", 0.6667, 1.0, 0.5091], ["Si", 0.8333, 0.3333, 0.5091], ["Si", 0.0, 0.6667, 0.5091], ["Si", 0.0, 0.1667, 0.5091], ["C", 0.1667, 0.6667, 0.4948], ["C", 0.3333, 0.0, 0.4948], ["C", 0.1667, 0.1667, 0.4948], ["C", 0.3333, 0.5, 0.4948], ["C", 0.5, 0.8333, 0.4948], ["C", 0.5, 0.3333, 0.4948], ["C", 0.6667, 0.6667, 0.4948], ["C", 0.8333, 0.0, 0.4948], ["C", 0.6667, 0.1667, 0.4948], ["C", 0.8333, 0.5, 0.4948], ["C", 0.0, 0.8333, 0.4948], ["C", 0.0, 0.3333, 0.4948], ["Si", 0.1667, 0.6667, 0.4518], ["Si", 0.3333, 0.0, 0.4518], ["Si", 0.1667, 0.1667, 0.4518], ["Si", 0.3333, 0.5, 0.4518], ["Si", 0.5, 0.8333, 0.4518], ["Si", 0.5, 0.3333, 0.4518], ["Si", 0.6667, 0.6667, 0.4518], ["Si", 0.8333, 0.0, 0.4518], ["Si", 0.6667, 0.1667, 0.4518], ["Si", 0.8333, 0.5, 0.4518], ["Si", 0.0, 0.8333, 0.4518], ["Si", 0.0, 0.3333, 0.4518], ["C", 1.0, 0.5, 0.4376], ["C", 0.1667, 0.8333, 0.4376], ["C", 0.0, 0.0, 0.4376], ["C", 0.1667, 0.3333, 0.4376], ["C", 0.3333, 0.6667, 0.4376], ["C", 0.3333, 0.1667, 0.4376], ["C", 0.5, 0.5, 0.4376], ["C", 0.6667, 0.8333, 0.4376], ["C", 0.5, 1.0, 0.4376], ["C", 0.6667, 0.3333, 0.4376], ["C", 0.8333, 0.6667, 0.4376], ["C", 0.8333, 0.1667, 0.4376], ["Si", 1.0, 0.5, 0.3945], ["Si", 0.1667, 0.8333, 0.3945], ["Si", 0.0, 0.0, 0.3945], ["Si", 0.1667, 0.3333, 0.3945], ["Si", 0.3333, 0.6667, 0.3945], ["Si", 0.3333, 0.1667, 0.3945], ["Si", 0.5, 0.5, 0.3945], ["Si", 0.6667, 0.8333, 0.3945], ["Si", 0.5, 1.0, 0.3945], ["Si", 0.6667, 0.3333, 0.3945], ["Si", 0.8333, 0.6667, 0.3945], ["Si", 0.8333, 0.1667, 0.3945], ["C", 0.1667, 0.6667, 0.3802], ["C", 0.3333, 0.0, 0.3802], ["C", 0.1667, 0.1667, 0.3802], ["C", 0.3333, 0.5, 0.3802], ["C", 0.5, 0.8333, 0.3802], ["C", 0.5, 0.3333, 0.3802], ["C", 0.6667, 0.6667, 0.3802], ["C", 0.8333, 0.0, 0.3802], ["C", 0.6667, 0.1667, 0.3802], ["C", 0.8333, 0.5, 0.3802], ["C", 0.0, 0.8333, 0.3802], ["C", 0.0, 0.3333, 0.3802], ["H", 0.1667, 0.6667, 0.3558], ["H", 0.3333, 0.0, 0.3558], ["H", 0.1667, 0.1667, 0.3558], ["H", 0.3333, 0.5, 0.3558], ["H", 0.5, 0.8333, 0.3558], ["H", 0.5, 0.3333, 0.3558], ["H", 0.6667, 0.6667, 0.3558], ["H", 0.8333, 0.0, 0.3558], ["H", 0.6667, 0.1667, 0.3558], ["H", 0.8333, 0.5, 0.3558], ["H", 0.0, 0.8333, 0.3558], ["H", 0.0, 0.3333, 0.3558], ["Si", 0.0031, 0.5107, 0.9979], ["Si", 0.1693, 0.8397, 0.0007], ["Si", 0.0017, 0.0037, 0.0005], ["Si", 0.169, 0.3365, 0.0079], ["Si", 0.3336, 0.6703, 0.9991], ["Si", 0.3383, 0.1712, 0.9998], ["Si", 0.5009, 0.5034, 0.9974], ["Si", 0.6708, 0.836, 0.998], ["Si", 0.5035, 0.0039, 0.9987], ["Si", 0.6718, 0.3362, 0.9985], ["Si", 0.8331, 0.669, 0.9999], ["Si", 0.8343, 0.1653, 0.9988], ["C", 0.1687, 0.6712, 0.014], ["C", 0.3372, 0.0043, 0.0141], ["C", 0.1698, 0.1695, 0.0149], ["C", 0.3357, 0.5038, 0.0143], ["C", 0.5026, 0.8357, 0.0128], ["C", 0.5043, 0.3382, 0.0128], ["C", 0.6662, 0.6682, 0.0133], ["C", 0.8349, 0.0022, 0.0142], ["C", 0.6702, 0.1688, 0.0136], ["C", 0.8357, 0.503, 0.0139], ["C", 0.0007, 0.8366, 0.0146], ["C", 0.0007, 0.338, 0.0121], ["Si", 0.1668, 0.6677, 0.057], ["Si", 0.3345, 0.0007, 0.0572], ["Si", 0.1673, 0.1665, 0.0583], ["Si", 0.3347, 0.5013, 0.0579], ["Si", 0.5007, 0.8341, 0.0565], ["Si", 0.5016, 0.3347, 0.0565], ["Si", 0.6665, 0.6668, 0.0566], ["Si", 0.8326, 0.9996, 0.0571], ["Si", 0.6669, 0.1665, 0.0568], ["Si", 0.8337, 0.5007, 0.0569], ["Si", 0.9996, 0.8334, 0.0574], ["Si", 0.9991, 0.3343, 0.0574], ["C", 0.1667, 0.5, 0.0715], ["C", 0.3333, 0.8333, 0.0715], ["C", 0.1667, 1.0, 0.0715], ["C", 0.3333, 0.3333, 0.0715], ["C", 0.5, 0.6667, 0.0715], ["C", 0.5, 0.1667, 0.0715], ["C", 0.6667, 0.5, 0.0715], ["C", 0.8333, 0.8333, 0.0715], ["C", 0.6667, 1.0, 0.0715], ["C", 0.8333, 0.3333, 0.0715], ["C", 0.0, 0.6667, 0.0715], ["C", 0.0, 0.1667, 0.0715], ["Si", 0.1667, 0.5, 0.1146], ["Si", 0.3333, 0.8333, 0.1146], ["Si", 0.1667, 1.0, 0.1146], ["Si", 0.3333, 0.3333, 0.1146], ["Si", 0.5, 0.6667, 0.1146], ["Si", 0.5, 0.1667, 0.1146], ["Si", 0.6667, 0.5, 0.1146], ["Si", 0.8333, 0.8333, 0.1146], ["Si", 0.6667, 1.0, 0.1146], ["Si", 0.8333, 0.3333, 0.1146], ["Si", 0.0, 0.6667, 0.1146], ["Si", 0.0, 0.1667, 0.1146], ["C", 0.1667, 0.6667, 0.129], ["C", 0.3333, 0.0, 0.129], ["C", 0.1667, 0.1667, 0.129], ["C", 0.3333, 0.5, 0.129], ["C", 0.5, 0.8333, 0.129], ["C", 0.5, 0.3333, 0.129], ["C", 0.6667, 0.6667, 0.129], ["C", 0.8333, 0.0, 0.129], ["C", 0.6667, 0.1667, 0.129], ["C", 0.8333, 0.5, 0.129], ["C", 0.0, 0.8333, 0.129], ["C", 0.0, 0.3333, 0.129], ["Si", 0.1667, 0.6667, 0.1719], ["Si", 0.3333, 0.0, 0.1719], ["Si", 0.1667, 0.1667, 0.1719], ["Si", 0.3333, 0.5, 0.1719], ["Si", 0.5, 0.8333, 0.1719], ["Si", 0.5, 0.3333, 0.1719], ["Si", 0.6667, 0.6667, 0.1719], ["Si", 0.8333, 0.0, 0.1719], ["Si", 0.6667, 0.1667, 0.1719], ["Si", 0.8333, 0.5, 0.1719], ["Si", 0.0, 0.8333, 0.1719], ["Si", 0.0, 0.3333, 0.1719], ["C", 1.0, 0.5, 0.1861], ["C", 0.1667, 0.8333, 0.1861], ["C", 0.0, 0.0, 0.1861], ["C", 0.1667, 0.3333, 0.1861], ["C", 0.3333, 0.6667, 0.1861], ["C", 0.3333, 0.1667, 0.1861], ["C", 0.5, 0.5, 0.1861], ["C", 0.6667, 0.8333, 0.1861], ["C", 0.5, 1.0, 0.1861], ["C", 0.6667, 0.3333, 0.1861], ["C", 0.8333, 0.6667, 0.1861], ["C", 0.8333, 0.1667, 0.1861], ["Si", 1.0, 0.5, 0.2292], ["Si", 0.1667, 0.8333, 0.2292], ["Si", 0.0, 0.0, 0.2292], ["Si", 0.1667, 0.3333, 0.2292], ["Si", 0.3333, 0.6667, 0.2292], ["Si", 0.3333, 0.1667, 0.2292], ["Si", 0.5, 0.5, 0.2292], ["Si", 0.6667, 0.8333, 0.2292], ["Si", 0.5, 1.0, 0.2292], ["Si", 0.6667, 0.3333, 0.2292], ["Si", 0.8333, 0.6667, 0.2292], ["Si", 0.8333, 0.1667, 0.2292], ["C", 0.1667, 0.6667, 0.2436], ["C", 0.3333, 0.0, 0.2436], ["C", 0.1667, 0.1667, 0.2436], ["C", 0.3333, 0.5, 0.2436], ["C", 0.5, 0.8333, 0.2436], ["C", 0.5, 0.3333, 0.2436], ["C", 0.6667, 0.6667, 0.2436], ["C", 0.8333, 0.0, 0.2436], ["C", 0.6667, 0.1667, 0.2436], ["C", 0.8333, 0.5, 0.2436], ["C", 0.0, 0.8333, 0.2436], ["C", 0.0, 0.3333, 0.2436], ["H", 0.1667, 0.6667, 0.2679], ["H", 0.3333, 0.0, 0.2679], ["H", 0.1667, 0.1667, 0.2679], ["H", 0.3333, 0.5, 0.2679], ["H", 0.5, 0.8333, 0.2679], ["H", 0.5, 0.3333, 0.2679], ["H", 0.6667, 0.6667, 0.2679], ["H", 0.8333, 0.0, 0.2679], ["H", 0.6667, 0.1667, 0.2679], ["H", 0.8333, 0.5, 0.2679], ["H", 0.0, 0.8333, 0.2679], ["H", 0.0, 0.3333, 0.2679], ["Zr", 0.2106, 0.1103, 0.8175], ["O", 0.8251, 0.6671, 0.6605], ["O", 0.3106, 0.237, 0.8977], ["O", 0.1677, 0.8348, 0.6606], ["O", 0.0733, 0.1493, 0.7911], ["Zr", 0.7074, 0.2119, 0.7591], ["O", 0.766, 0.216, 0.8377], ["O", 0.0048, 0.5324, 0.9609], ["O", 0.9921, 0.8802, 0.917], ["Zr", 0.497, 0.2847, 0.6894], ["O", 0.3976, 0.1154, 0.8311], ["O", 0.7119, 0.3919, 0.7771], ["O", 0.3219, 0.3017, 0.7095], ["O", 0.0393, 0.1479, 0.9123], ["Zr", 0.3502, 0.0666, 0.7517], ["O", 0.5413, 0.5905, 0.8915], ["O", 0.5051, 0.9276, 0.7157], ["O", 0.1289, 0.8962, 0.8419], ["O", 0.1235, 0.0085, 0.736], ["O", 0.9926, 0.6172, 0.7815], ["O", 0.6608, 0.4073, 0.8428], ["O", 0.5292, 0.6932, 0.7088], ["N", 0.6787, 0.3479, 0.6643], ["Zr", 0.8377, 0.522, 0.6924], ["O", 0.8671, 0.7639, 0.7858], ["O", 0.8411, 0.1624, 0.9612], ["O", 0.6393, 0.8318, 0.7679], ["O", 0.9848, 0.4887, 0.6629], ["Zr", 0.2763, 0.5513, 0.8225], ["Zr", 0.8032, 0.5538, 0.8076], ["Zr", 0.3082, 0.8762, 0.8254], ["Zr", 0.4109, 0.5964, 0.9274], ["O", 0.5075, 0.0115, 0.9615], ["Zr", 0.1296, 0.578, 0.7573], ["O", 0.8955, 0.3818, 0.9019], ["Zr", 0.7519, 0.2438, 0.9295], ["O", 0.4833, 0.5109, 0.961], ["O", 0.1593, 0.3403, 0.6633], ["Zr", 0.4628, 0.8372, 0.7592], ["N", 0.3024, 0.7183, 0.7915], ["Zr", 0.4513, 0.9622, 0.9178], ["O", 0.5058, 0.9927, 0.6607], ["Zr", 0.0247, 0.8084, 0.7555], ["O", 0.2224, 0.6811, 0.8494], ["O", 0.0081, 0.0027, 0.6603], ["Zr", 0.0785, 0.5199, 0.8803], ["O", 0.6392, 0.497, 0.7124], ["Zr", 0.0024, 0.7002, 0.9373], ["N", 0.2186, 0.7804, 0.7347], ["Zr", 0.3604, 0.5128, 0.6971], ["Zr", 0.5961, 0.8366, 0.8716], ["O", 0.4937, 0.9546, 0.8535], ["N", 0.5105, 0.0347, 0.7743], ["O", 0.9317, 0.4588, 0.7241], ["O", 0.0612, 0.1038, 0.8495], ["Zr", 0.1911, 0.2892, 0.7562], ["Zr", 0.3135, 0.8513, 0.6916], ["O", 0.6872, 0.3327, 0.9618], ["Zr", 0.5392, 0.5098, 0.8516], ["O", 0.3289, 0.3718, 0.8389], ["O", 0.0503, 0.1983, 0.7176], ["Zr", 0.9589, 0.8286, 0.8712], ["Zr", 0.1943, 0.0769, 0.9285], ["O", 0.3951, 0.4915, 0.7482], ["O", 0.6899, 0.8449, 0.9609], ["O", 0.8429, 0.1681, 0.6608], ["O", 0.5447, 0.2459, 0.7332], ["O", 0.3261, 0.1692, 0.9633], ["N", 0.3468, 0.2391, 0.7743], ["Zr", 0.6858, 0.0023, 0.6905], ["O", 0.2678, 0.9539, 0.9083], ["N", 0.5098, 0.6806, 0.8344], ["O", 0.2175, 0.473, 0.9034], ["N", 0.4445, 0.7777, 0.9047], ["O", 0.3344, 0.0538, 0.7031], ["O", 0.8989, 0.7164, 0.7179], ["O", 0.7925, 0.6903, 0.8429], ["O", 0.1762, 0.4799, 0.7188], ["Zr", 0.9236, 0.1814, 0.8219], ["O", 0.4895, 0.4878, 0.6621], ["Zr", 0.9842, 0.3243, 0.6961], ["O", 0.6112, 0.5483, 0.7972], ["O", 0.7774, 0.1853, 0.7165], ["Zr", 0.1678, 0.278, 0.8793], ["O", 0.7028, 0.0393, 0.9099], ["O", 0.8011, 0.9288, 0.7112], ["O", 0.3289, 0.6597, 0.9624], ["O", 0.1668, 0.4344, 0.783], ["Zr", 0.7248, 0.7347, 0.6959], ["Zr", 0.8441, 0.9784, 0.9297], ["O", 0.7908, 0.869, 0.8878], ["O", 0.6769, 0.8383, 0.6591], ["O", 0.3293, 0.6722, 0.6645], ["Zr", 0.6999, 0.7866, 0.8056], ["O", 0.8393, 0.6712, 0.9625], ["O", 0.993, 0.6664, 0.8894], ["O", 0.2039, 0.9437, 0.7876], ["O", 0.8717, 0.225, 0.7806], ["N", 0.0764, 0.3848, 0.8473], ["O", 0.5727, 0.1798, 0.9005], ["Zr", 0.5322, 0.4194, 0.7587], ["O", 0.7721, 0.9644, 0.8302], ["Zr", 0.5885, 0.1893, 0.8544], ["Zr", 0.1502, 0.1013, 0.6936], ["O", 0.3227, 0.1777, 0.6583], ["O", 0.1638, 0.8454, 0.9633], ["O", 0.0124, 0.0216, 0.9638]]}, "structure_after_r2scan": {"lattice_angstrom": [[9.228, 5.328, 0.0], [-9.228, 5.328, 0.0], [0.0, 0.0, 43.935]], "sites_fractional": [["Si", 0.996, 0.497, 0.6248], ["Si", 0.1629, 0.8317, 0.6236], ["Si", 0.9983, 0.9985, 0.6232], ["Si", 0.1644, 0.3335, 0.6252], ["Si", 0.3305, 0.666, 0.6259], ["Si", 0.3294, 0.1658, 0.6217], ["Si", 0.497, 0.4977, 0.6245], ["Si", 0.6642, 0.8303, 0.6221], ["Si", 0.4992, 0.9984, 0.6234], ["Si", 0.6674, 0.3329, 0.6252], ["Si", 0.8297, 0.6651, 0.6231], ["Si", 0.8335, 0.165, 0.6231], ["C", 0.1639, 0.6642, 0.6106], ["C", 0.3316, 0.9985, 0.6094], ["C", 0.1633, 0.1673, 0.6092], ["C", 0.3312, 0.4998, 0.6109], ["C", 0.4967, 0.8306, 0.6096], ["C", 0.4998, 0.3328, 0.6099], ["C", 0.6632, 0.6634, 0.6092], ["C", 0.8317, 0.9982, 0.6091], ["C", 0.6664, 0.1659, 0.6099], ["C", 0.8324, 0.4995, 0.6098], ["C", 0.9971, 0.8315, 0.6094], ["C", 0.999, 0.3329, 0.61], ["Si", 0.1661, 0.6658, 0.5671], ["Si", 0.3331, 0.9995, 0.5664], ["Si", 0.1658, 0.1672, 0.5664], ["Si", 0.3328, 0.5, 0.5672], ["Si", 0.4988, 0.8324, 0.5666], ["Si", 0.5005, 0.3337, 0.5667], ["Si", 0.6657, 0.6656, 0.5663], ["Si", 0.8332, 0.9998, 0.5662], ["Si", 0.6665, 0.1667, 0.5667], ["Si", 0.8332, 0.4997, 0.5667], ["Si", 0.9995, 0.8328, 0.5664], ["Si", 0.0001, 0.3335, 0.5667], ["C", 0.1667, 0.5, 0.5522], ["C", 0.3333, 0.8333, 0.5522], ["C", 0.1667, 1.0, 0.5522], ["C", 0.3333, 0.3333, 0.5522], ["C", 0.5, 0.6667, 0.5522], ["C", 0.5, 0.1667, 0.5522], ["C", 0.6667, 0.5, 0.5522], ["C", 0.8333, 0.8333, 0.5522], ["C", 0.6667, 1.0, 0.5522], ["C", 0.8333, 0.3333, 0.5522], ["C", 0.0, 0.6667, 0.5522], ["C", 0.0, 0.1667, 0.5522], ["Si", 0.1667, 0.5, 0.5091], ["Si", 0.3333, 0.8333, 0.5091], ["Si", 0.1667, 1.0, 0.5091], ["Si", 0.3333, 0.3333, 0.5091], ["Si", 0.5, 0.6667, 0.5091], ["Si", 0.5, 0.1667, 0.5091], ["Si", 0.6667, 0.5, 0.5091], ["Si", 0.8333, 0.8333, 0.5091], ["Si", 0.6667, 1.0, 0.5091], ["Si", 0.8333, 0.3333, 0.5091], ["Si", 0.0, 0.6667, 0.5091], ["Si", 0.0, 0.1667, 0.5091], ["C", 0.1667, 0.6667, 0.4948], ["C", 0.3333, 0.0, 0.4948], ["C", 0.1667, 0.1667, 0.4948], ["C", 0.3333, 0.5, 0.4948], ["C", 0.5, 0.8333, 0.4948], ["C", 0.5, 0.3333, 0.4948], ["C", 0.6667, 0.6667, 0.4948], ["C", 0.8333, 0.0, 0.4948], ["C", 0.6667, 0.1667, 0.4948], ["C", 0.8333, 0.5, 0.4948], ["C", 0.0, 0.8333, 0.4948], ["C", 0.0, 0.3333, 0.4948], ["Si", 0.1667, 0.6667, 0.4518], ["Si", 0.3333, 0.0, 0.4518], ["Si", 0.1667, 0.1667, 0.4518], ["Si", 0.3333, 0.5, 0.4518], ["Si", 0.5, 0.8333, 0.4518], ["Si", 0.5, 0.3333, 0.4518], ["Si", 0.6667, 0.6667, 0.4518], ["Si", 0.8333, 0.0, 0.4518], ["Si", 0.6667, 0.1667, 0.4518], ["Si", 0.8333, 0.5, 0.4518], ["Si", 0.0, 0.8333, 0.4518], ["Si", 0.0, 0.3333, 0.4518], ["C", 1.0, 0.5, 0.4376], ["C", 0.1667, 0.8333, 0.4376], ["C", 0.0, 0.0, 0.4376], ["C", 0.1667, 0.3333, 0.4376], ["C", 0.3333, 0.6667, 0.4376], ["C", 0.3333, 0.1667, 0.4376], ["C", 0.5, 0.5, 0.4376], ["C", 0.6667, 0.8333, 0.4376], ["C", 0.5, 1.0, 0.4376], ["C", 0.6667, 0.3333, 0.4376], ["C", 0.8333, 0.6667, 0.4376], ["C", 0.8333, 0.1667, 0.4376], ["Si", 1.0, 0.5, 0.3945], ["Si", 0.1667, 0.8333, 0.3945], ["Si", 0.0, 0.0, 0.3945], ["Si", 0.1667, 0.3333, 0.3945], ["Si", 0.3333, 0.6667, 0.3945], ["Si", 0.3333, 0.1667, 0.3945], ["Si", 0.5, 0.5, 0.3945], ["Si", 0.6667, 0.8333, 0.3945], ["Si", 0.5, 1.0, 0.3945], ["Si", 0.6667, 0.3333, 0.3945], ["Si", 0.8333, 0.6667, 0.3945], ["Si", 0.8333, 0.1667, 0.3945], ["C", 0.1667, 0.6667, 0.3802], ["C", 0.3333, 0.0, 0.3802], ["C", 0.1667, 0.1667, 0.3802], ["C", 0.3333, 0.5, 0.3802], ["C", 0.5, 0.8333, 0.3802], ["C", 0.5, 0.3333, 0.3802], ["C", 0.6667, 0.6667, 0.3802], ["C", 0.8333, 0.0, 0.3802], ["C", 0.6667, 0.1667, 0.3802], ["C", 0.8333, 0.5, 0.3802], ["C", 0.0, 0.8333, 0.3802], ["C", 0.0, 0.3333, 0.3802], ["H", 0.1667, 0.6667, 0.3558], ["H", 0.3333, 0.0, 0.3558], ["H", 0.1667, 0.1667, 0.3558], ["H", 0.3333, 0.5, 0.3558], ["H", 0.5, 0.8333, 0.3558], ["H", 0.5, 0.3333, 0.3558], ["H", 0.6667, 0.6667, 0.3558], ["H", 0.8333, 0.0, 0.3558], ["H", 0.6667, 0.1667, 0.3558], ["H", 0.8333, 0.5, 0.3558], ["H", 0.0, 0.8333, 0.3558], ["H", 0.0, 0.3333, 0.3558], ["Si", 0.0026, 0.5077, 0.9985], ["Si", 0.1675, 0.8364, 0.0008], ["Si", 0.0005, 0.0003, 0.0006], ["Si", 0.1684, 0.3345, 0.0078], ["Si", 0.3332, 0.6674, 0.9989], ["Si", 0.337, 0.1685, 0.9999], ["Si", 0.5005, 0.5003, 0.9981], ["Si", 0.6703, 0.8336, 0.9984], ["Si", 0.5026, 0.0012, 0.9991], ["Si", 0.6711, 0.3333, 0.9986], ["Si", 0.833, 0.6666, 0.9999], ["Si", 0.834, 0.1633, 0.9991], ["C", 0.1689, 0.6692, 0.0141], ["C", 0.3359, 0.0017, 0.0141], ["C", 0.1686, 0.1674, 0.0149], ["C", 0.3351, 0.5016, 0.0145], ["C", 0.5019, 0.8333, 0.013], ["C", 0.5036, 0.3352, 0.0129], ["C", 0.6662, 0.666, 0.0135], ["C", 0.8346, 0.0002, 0.0144], ["C", 0.6694, 0.1666, 0.0139], ["C", 0.8347, 0.5006, 0.0141], ["C", 1.0, 0.8341, 0.0148], ["C", 0.0003, 0.3359, 0.0127], ["Si", 0.1669, 0.6675, 0.0569], ["Si", 0.3343, 0.0002, 0.057], ["Si", 0.167, 0.1662, 0.0582], ["Si", 0.3344, 0.5008, 0.0579], ["Si", 0.5004, 0.8336, 0.0564], ["Si", 0.5015, 0.334, 0.0564], ["Si", 0.6666, 0.6663, 0.0566], ["Si", 0.8325, 0.9992, 0.0571], ["Si", 0.6668, 0.1661, 0.0567], ["Si", 0.8335, 0.5003, 0.0568], ["Si", 0.9992, 0.8329, 0.0573], ["Si", 0.9992, 0.3339, 0.0575], ["C", 0.1667, 0.5, 0.0715], ["C", 0.3333, 0.8333, 0.0715], ["C", 0.1667, 1.0, 0.0715], ["C", 0.3333, 0.3333, 0.0715], ["C", 0.5, 0.6667, 0.0715], ["C", 0.5, 0.1667, 0.0715], ["C", 0.6667, 0.5, 0.0715], ["C", 0.8333, 0.8333, 0.0715], ["C", 0.6667, 1.0, 0.0715], ["C", 0.8333, 0.3333, 0.0715], ["C", 0.0, 0.6667, 0.0715], ["C", 0.0, 0.1667, 0.0715], ["Si", 0.1667, 0.5, 0.1146], ["Si", 0.3333, 0.8333, 0.1146], ["Si", 0.1667, 1.0, 0.1146], ["Si", 0.3333, 0.3333, 0.1146], ["Si", 0.5, 0.6667, 0.1146], ["Si", 0.5, 0.1667, 0.1146], ["Si", 0.6667, 0.5, 0.1146], ["Si", 0.8333, 0.8333, 0.1146], ["Si", 0.6667, 1.0, 0.1146], ["Si", 0.8333, 0.3333, 0.1146], ["Si", 0.0, 0.6667, 0.1146], ["Si", 0.0, 0.1667, 0.1146], ["C", 0.1667, 0.6667, 0.129], ["C", 0.3333, 0.0, 0.129], ["C", 0.1667, 0.1667, 0.129], ["C", 0.3333, 0.5, 0.129], ["C", 0.5, 0.8333, 0.129], ["C", 0.5, 0.3333, 0.129], ["C", 0.6667, 0.6667, 0.129], ["C", 0.8333, 0.0, 0.129], ["C", 0.6667, 0.1667, 0.129], ["C", 0.8333, 0.5, 0.129], ["C", 0.0, 0.8333, 0.129], ["C", 0.0, 0.3333, 0.129], ["Si", 0.1667, 0.6667, 0.1719], ["Si", 0.3333, 0.0, 0.1719], ["Si", 0.1667, 0.1667, 0.1719], ["Si", 0.3333, 0.5, 0.1719], ["Si", 0.5, 0.8333, 0.1719], ["Si", 0.5, 0.3333, 0.1719], ["Si", 0.6667, 0.6667, 0.1719], ["Si", 0.8333, 0.0, 0.1719], ["Si", 0.6667, 0.1667, 0.1719], ["Si", 0.8333, 0.5, 0.1719], ["Si", 0.0, 0.8333, 0.1719], ["Si", 0.0, 0.3333, 0.1719], ["C", 1.0, 0.5, 0.1861], ["C", 0.1667, 0.8333, 0.1861], ["C", 0.0, 0.0, 0.1861], ["C", 0.1667, 0.3333, 0.1861], ["C", 0.3333, 0.6667, 0.1861], ["C", 0.3333, 0.1667, 0.1861], ["C", 0.5, 0.5, 0.1861], ["C", 0.6667, 0.8333, 0.1861], ["C", 0.5, 1.0, 0.1861], ["C", 0.6667, 0.3333, 0.1861], ["C", 0.8333, 0.6667, 0.1861], ["C", 0.8333, 0.1667, 0.1861], ["Si", 1.0, 0.5, 0.2292], ["Si", 0.1667, 0.8333, 0.2292], ["Si", 0.0, 0.0, 0.2292], ["Si", 0.1667, 0.3333, 0.2292], ["Si", 0.3333, 0.6667, 0.2292], ["Si", 0.3333, 0.1667, 0.2292], ["Si", 0.5, 0.5, 0.2292], ["Si", 0.6667, 0.8333, 0.2292], ["Si", 0.5, 1.0, 0.2292], ["Si", 0.6667, 0.3333, 0.2292], ["Si", 0.8333, 0.6667, 0.2292], ["Si", 0.8333, 0.1667, 0.2292], ["C", 0.1667, 0.6667, 0.2436], ["C", 0.3333, 0.0, 0.2436], ["C", 0.1667, 0.1667, 0.2436], ["C", 0.3333, 0.5, 0.2436], ["C", 0.5, 0.8333, 0.2436], ["C", 0.5, 0.3333, 0.2436], ["C", 0.6667, 0.6667, 0.2436], ["C", 0.8333, 0.0, 0.2436], ["C", 0.6667, 0.1667, 0.2436], ["C", 0.8333, 0.5, 0.2436], ["C", 0.0, 0.8333, 0.2436], ["C", 0.0, 0.3333, 0.2436], ["H", 0.1667, 0.6667, 0.2679], ["H", 0.3333, 0.0, 0.2679], ["H", 0.1667, 0.1667, 0.2679], ["H", 0.3333, 0.5, 0.2679], ["H", 0.5, 0.8333, 0.2679], ["H", 0.5, 0.3333, 0.2679], ["H", 0.6667, 0.6667, 0.2679], ["H", 0.8333, 0.0, 0.2679], ["H", 0.6667, 0.1667, 0.2679], ["H", 0.8333, 0.5, 0.2679], ["H", 0.0, 0.8333, 0.2679], ["H", 0.0, 0.3333, 0.2679], ["Zr", 0.2051, 0.0846, 0.8181], ["O", 0.8197, 0.6604, 0.6608], ["O", 0.3077, 0.2196, 0.8984], ["O", 0.1631, 0.8316, 0.6609], ["O", 0.067, 0.1266, 0.7926], ["Zr", 0.6968, 0.1843, 0.7599], ["O", 0.7663, 0.1935, 0.8408], ["O", 0.005, 0.5271, 0.9615], ["O", 0.9917, 0.8685, 0.9162], ["Zr", 0.4928, 0.2616, 0.6904], ["O", 0.393, 0.0931, 0.831], ["O", 0.6999, 0.3609, 0.7789], ["O", 0.3191, 0.2832, 0.7094], ["O", 0.0362, 0.1354, 0.9127], ["Zr", 0.3417, 0.0382, 0.7518], ["O", 0.5327, 0.5687, 0.8916], ["O", 0.4997, 0.9183, 0.7156], ["O", 0.1275, 0.8746, 0.8418], ["O", 0.1142, 0.9901, 0.7366], ["O", 0.9824, 0.591, 0.7809], ["O", 0.6552, 0.385, 0.8432], ["O", 0.5117, 0.6758, 0.7118], ["N", 0.673, 0.3385, 0.6644], ["Zr", 0.8327, 0.5125, 0.6919], ["O", 0.8625, 0.7408, 0.7862], ["O", 0.8417, 0.1605, 0.9618], ["O", 0.6391, 0.8172, 0.7685], ["O", 0.9811, 0.4829, 0.6629], ["Zr", 0.2705, 0.5272, 0.8215], ["Zr", 0.7967, 0.5301, 0.8077], ["Zr", 0.308, 0.8562, 0.8237], ["Zr", 0.4062, 0.5804, 0.9275], ["O", 0.5081, 0.0078, 0.9619], ["Zr", 0.1239, 0.5592, 0.7571], ["O", 0.8962, 0.3745, 0.9031], ["Zr", 0.7489, 0.2351, 0.9299], ["O", 0.4819, 0.5034, 0.9617], ["O", 0.1607, 0.3395, 0.6632], ["Zr", 0.4604, 0.8105, 0.7576], ["N", 0.2978, 0.6931, 0.7899], ["Zr", 0.4536, 0.9481, 0.9186], ["O", 0.5023, 0.9915, 0.6609], ["Zr", 0.0157, 0.7869, 0.7549], ["O", 0.2214, 0.6602, 0.848], ["O", 0.0034, 0.9988, 0.6603], ["Zr", 0.0772, 0.5047, 0.8802], ["O", 0.6265, 0.474, 0.713], ["Zr", 0.0004, 0.689, 0.9371], ["N", 0.2104, 0.7656, 0.7344], ["Zr", 0.3519, 0.4903, 0.6977], ["Zr", 0.5907, 0.8136, 0.8708], ["O", 0.4903, 0.9332, 0.8528], ["N", 0.4989, 0.0031, 0.7753], ["O", 0.9262, 0.4462, 0.723], ["O", 0.0575, 0.0779, 0.8512], ["Zr", 0.1809, 0.2604, 0.7571], ["Zr", 0.3067, 0.8332, 0.6908], ["O", 0.6862, 0.3277, 0.9619], ["Zr", 0.5344, 0.4873, 0.8518], ["O", 0.3243, 0.3503, 0.8392], ["O", 0.0484, 0.1855, 0.7168], ["Zr", 0.9558, 0.8147, 0.8704], ["Zr", 0.1922, 0.0606, 0.9292], ["O", 0.383, 0.4635, 0.7498], ["O", 0.6888, 0.8402, 0.9615], ["O", 0.8397, 0.1619, 0.6608], ["O", 0.537, 0.2198, 0.7341], ["O", 0.3233, 0.1644, 0.9635], ["N", 0.3381, 0.2117, 0.7747], ["Zr", 0.6803, 0.995, 0.6897], ["O", 0.2688, 0.9376, 0.91], ["N", 0.5055, 0.6576, 0.8341], ["O", 0.2121, 0.4556, 0.9043], ["N", 0.4463, 0.7629, 0.9051], ["O", 0.3252, 0.0355, 0.7033], ["O", 0.881, 0.6993, 0.7184], ["O", 0.7861, 0.6675, 0.8433], ["O", 0.1725, 0.4705, 0.718], ["Zr", 0.9183, 0.1581, 0.823], ["O", 0.493, 0.497, 0.6624], ["Zr", 0.9814, 0.314, 0.6957], ["O", 0.6055, 0.5255, 0.7972], ["O", 0.7779, 0.1717, 0.7172], ["Zr", 0.1653, 0.2602, 0.8796], ["O", 0.7016, 0.029, 0.9113], ["O", 0.7841, 0.9095, 0.7111], ["O", 0.3281, 0.6535, 0.9623], ["O", 0.151, 0.4074, 0.7826], ["Zr", 0.7062, 0.716, 0.6957], ["Zr", 0.8417, 0.9653, 0.9295], ["O", 0.7833, 0.8493, 0.8887], ["O", 0.6668, 0.829, 0.6594], ["O", 0.3262, 0.6703, 0.6639], ["Zr", 0.6962, 0.7641, 0.8055], ["O", 0.8405, 0.6678, 0.9626], ["O", 0.9945, 0.6558, 0.8892], ["O", 0.1955, 0.9187, 0.7875], ["O", 0.8555, 0.1925, 0.7823], ["N", 0.0738, 0.3646, 0.8478], ["O", 0.5693, 0.165, 0.9004], ["Zr", 0.5229, 0.3933, 0.7592], ["O", 0.7693, 0.9397, 0.8309], ["Zr", 0.5841, 0.1672, 0.8545], ["Zr", 0.1464, 0.0825, 0.6936], ["O", 0.3212, 0.1706, 0.6588], ["O", 0.1584, 0.8388, 0.9635], ["O", 0.01, 0.0121, 0.9639]]}, "definitions": "The barrier for holes is the channel's valence edge less the insulator's, and that for electrons is the insulator's conduction edge less the channel's. By our own rule, the glass's valence edge passes over one filled level for every 20 anions, which in oxides usually puts it 0.2 to 0.7 eV under the highest, and with nitrogen can put it further. Its conduction edge passes over up to as many empty levels that are spread over fewer than ten atoms.", "notes_on_the_results": {"known_limit": "Against 12 measured cases on GaN and SiC, ten of this method's conduction edges were within about 0.8 eV, as often high as low. MgO's was about 3 eV too low, and that of an oxide of Al and Ti 1.5 eV too high. So a change in the barrier for electrons between insulators was no better than predicting none. "}, "run_times": ["r²SCAN and HSE06 on the channel's crystal (8 atoms): 8 s on 16 vCPUs (Intel Xeon).", "melt, quench and vibrations of the glass with PET-MAD, 6 runs (99 atoms): 1,173 to 2,043 s each on 4 vCPUs (AMD EPYC, Intel Xeon).", "r²SCAN relaxation of the glass in the DFT code, 6 runs (99 atoms): 108 to 392 s each on 16 vCPUs (AMD EPYC).", "levels of the glass in the DFT code, once with HSE06 and twice with dielectric-dependent PBE0, 6 runs (99 atoms): 217 to 528 s each on 16 vCPUs (AMD EPYC, Intel Xeon).", "melt and quench of the insulator on the channel with PET-MAD, 10 runs (275 atoms): 702 to 2,005 s each on 16 vCPUs (AMD EPYC, Intel Xeon).", "r²SCAN relaxation of the stack in the DFT code, 10 runs (371 atoms): 228 to 626 s each on 16 vCPUs (AMD EPYC, Intel Xeon)."]}